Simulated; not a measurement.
{"formula": "PtSe2", "space_group": "P-3m1", "property": "band gap", "method": {"name": "HSE06, without phonons or spin–orbit coupling, but for the values that name the coupling", "program": "dft", "known_error": "In our tests HSE06 closed several narrow gaps, of up to 0.3 eV, and an optical one of 0.75 eV. A zero can also be false where the real crystal has a lower symmetry."}, "notes": ["The calculation keeps the crystal's symmetry, so it could miss a gap that needs orbitals or charges to order, or atoms to pair."], "caution": "The crystal's structure or ground state is in some doubt; see the notes after the results.", "values": {"band_gap_eV": 0.0, "band_gap_with_spin_orbit_eV": 0.0}, "measured": ["Measured on PtSe2 (1T, P-3m1): band gap 0.62 eV (film, bilayer, scanning tunneling spectroscopy)."], "structure": {"cell": {"a": 3.729, "c": 5.271}, "sites": [["Pt", "1a", 0, 0, 0], ["Se", "2d", "1/3", "2/3", 0.2464]], "relaxed_in": "r²SCAN+rVV10", "starting_structure": "a calculated one from the Open Quantum Materials Database"}, "ground_state": {"method": "r²SCAN+rVV10", "program": "dft", "energy_above_hull_meV_per_atom": 0, "band_gap_eV": 0.0, "band_gap_with_spin_orbit_eV": 0.0, "magnetic_order": "none"}, "notes_on_the_results": {"notes": ["The valence and conduction bands overlap, by at least 0.03 eV.", "When HSE06 is made self-consistent with spin–orbit coupling, any gap is still under 0.05 eV.", "The remaining notes are on the crystal's structure and ground state.", "The crystal's relaxation moved far from the starting structure.", "The crystal's relaxation began in space group C2/m with 3 atoms in the primitive cell, and ended within 0.03 Å of the higher symmetry of space group P-3m1."]}, "run_times": {"this_property": ["HSE06 single point with band energies (3 atoms, 245 k-points, bands at 6 k-points): 28 s on 16 vCPUs (AMD EPYC).", "HSE06 single point (3 atoms, 245 k-points): 19 s on 16 vCPUs (AMD EPYC).", "HSE06+SOC single point with band energies (3 atoms, 245 k-points, bands at 2 k-points): 5.0 min on 16 vCPUs (Intel Xeon).", "Together these used 92 vCPU-minutes."]}}